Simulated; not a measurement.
{"formula": "Fr2NaGdF6", "space_group": "Fm-3m", "property": "band gap", "method": {"name": "HSE06, without phonons or spin–orbit coupling, but for the values that name the coupling", "program": "dft", "known_error": "In our tests on 19 halides to which it gave over 6 eV, HSE06 was 2 eV narrower than the measured gap on average."}, "notes": ["That is with the moments along c, and is only an estimate, since a magnet's band edges may be other states in the two methods.", "The remaining notes are on the crystal's structure and ground state.", "Nearly all the compounds of Fr from which the hull is built are copies of like elements' compounds, so a missing competing phase is likelier than usual.", "r²SCAN can choose the wrong magnetic order, or give one to a crystal that really has none."], "caution": "The crystal's structure or ground state is in some doubt; see the notes after the results.", "structure": {"cell": {"a": 9.194}, "sites": [["Fr", "8c", 0.25, 0.25, 0.25], ["Na", "4a", 0, 0, 0], ["Gd", "4b", 0.5, 0.5, 0.5], ["F", "24e", 0.2578, 0, 0]], "relaxed_in": "r²SCAN", "starting_structure": "a guess, made by putting other elements into another crystal's structure, with its cell estimated from like compounds, by learned potentials and a fit to DFT's volumes"}, "values": {"band_gap_eV": 8.31, "gap_type": "direct", "valence_top_at": "Γ", "conduction_bottom_at": "Γ", "least_direct_gap_eV": 8.31, "band_gap_with_spin_orbit_eV": 8.06}, "ground_state": {"method": "r²SCAN", "program": "dft", "energy_above_hull_meV_per_atom": 0, "band_gap_eV": 6.25, "band_gap_with_spin_orbit_eV": 6.0, "magnetic_order": "ferromagnetic", "kind_of_order_is_decided_in_this_method": false}, "notes_on_the_results": {"notes": ["Both edges belong to the majority spin.", "The gap with spin–orbit coupling is HSE06's, less the 0.25 eV that the coupling takes from the gap in r²SCAN on this structure.", "The remaining notes are on the crystal's structure and ground state.", "The magnetic order is undecided, since the lowest states are too close to rank with confidence."]}, "run_times": {"this_property": ["HSE06 single point with band energies (10 atoms, 3×3×3 k-mesh, bands at 6 k-points, spin-polarised): 29 s on 16 vCPUs (Intel Xeon)."]}}